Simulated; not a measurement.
{"formula": "Mg2Al2S5", "space_group": "P-3m1", "property": "point defect", "of": {"defect": "interstitial H"}, "method": {"name": "r²SCAN+rVV10 supercell at one k-point, searched from several starting structures in PBEsol, corrected for its size, and set against HSE06's band edges", "program": "VASP 6.6.1, with our DFT code for the band edges and the permittivity, and pydefect 0.10.1 for the correction", "known_error": "Hydrogen's levels were 0.07 eV from measured ones on average in eight semiconductors; formation energies were 0.5 eV off for Schottky and Frenkel pairs, nearly all in halides, and a like calculation of neutral oxygen vacancies was 0.8 eV off."}, "notes": ["Charges from +1 to −1 were calculated, in a supercell of 63 atoms whose images lie 9.7 Å apart. There, at one mean-value k-point, away from Γ, VASP relaxed eleven defect structures with PBEsol, and then, with r²SCAN+rVV10, the best at each charge that the defect held. A relaxation stops, often at its first step in the second functional, once it is predicted to gain under 4 meV more in the first or 8 meV in the second, and that gain is counted. One that runs out of steps may have up to 50 meV left. The size correction (after Kumagai and Oba) uses a static permittivity of 6.6 to 9.6 by axis.", "Only its likeliest places were calculated, so a lower one may have been missed. Only the nearest neighbours are listed, so longer bonds may be left out. HSE06 often makes so wide a gap too narrow, by a few tenths of an eV or, in the widest, by over 2 eV, so levels may lie further from one edge or both than is given, and one just inside the true gap may be missed. The edges' error also passes into the formation energies of charged states, and of those with a shallow or localised carrier.", "The remaining notes are on the crystal's structure and ground state.", "The gap in r²SCAN+rVV10 is typically 20 to 30% too narrow, by our tests."], "caution": "Some of these results are doubtful; see the notes after them.", "values": {"host_band_gap_eV": 2.94, "stable_charges": [1, -1], "transition_levels": [{"charges": "+1/-1", "above_valence_band_eV": 1.35, "below_conduction_band_eV": 1.59}], "formation_energy_with_fermi_level_at_valence_band_top_eV": {"+1": 0.08, "-1": 2.78}, "formation_energy_with_fermi_level_in_mid_gap_eV": 1.31, "growth_for_these_energies": {"favours_the_defect": "most", "chemical_potentials_from_elements_at_0_K_eV": {"H": -0.71}, "in_equilibrium_with": ["H₂ gas at 1000 K and 1 bar"]}}, "structure": {"cell": {"a": 3.683, "c": 15.205}, "sites": [["Mg", "2d", "1/3", "2/3", 0.0992], ["Al", "2d", "1/3", "2/3", 0.6692], ["S", "1a", 0, 0, 0], ["S", "2d", "1/3", "2/3", 0.3934], ["S", "2d", "1/3", "2/3", 0.811]], "relaxed_in": "r²SCAN+rVV10", "starting_structure": "a calculated one, made by putting other elements into a structure from the Materials Project or the Crystallography Open Database and relaxing it with the learned potential PET-OMat"}, "ground_state": {"method": "r²SCAN+rVV10", "program": "our DFT code", "energy_above_hull_meV_per_atom": 29, "magnetic_order": "none"}, "notes_on_the_results": {"notes": ["Aligned by the mean electrostatic potential, HSE06's valence-band top lies 0.41 eV below r²SCAN+rVV10's, and its conduction-band bottom 0.09 eV above r²SCAN+rVV10's, whose gap is 2.44 eV with the supercell's settings. Unless it is said below, a deep level stays put while those edges move, so its depth changes by that edge's shift.", "The level (+1/−1) takes more than one electron at once (negative U), and there the charge 0 lies 0.90 eV higher with its hole self-trapped (and its self-interaction taken out).", "At a charge of +1, it has 1 S at 1.34 Å. At a charge of −1, it has 3 Al at 1.86 Å.", "These further numbers aren't settled. The distortion that traps the hole costs 0.97 eV, so that its light would peak at 1.51 eV.", "With the Fermi level at the valence-band top, the formation energy is 2.33 eV at a charge of 0. By these runs that charge is never stable.", "H₂ is taken as no richer than at 1000 K and 1 bar, and all else is at 0 K. Steam and hydrogen's other gaseous compounds are counted only as solids at 0 K, so in a crystal that hydrogen reduces easily the true formation energy is higher. With the Fermi level less than 0.16 eV below the conduction-band bottom its energy is below zero, so it would form until it had pushed the Fermi level back."]}, "run_times": {"this_property": ["Our DFT code, r²SCAN single point, 2 runs (9 atoms): 6 s (300 k-points) and 8 s (72 k-points) on 4 vCPUs (AMD EPYC).", "Our DFT code, r²SCAN single point with band energies, 2 runs (9 atoms, 72 k-points): 7 s (bands at 26 k-points) and 11 s (bands at 74 k-points) on 4 vCPUs (AMD EPYC).", "Our DFT code, HSE06 single point with band energies (9 atoms, 72 k-points, bands at 1 k-point): 22 s on 16 vCPUs (AMD EPYC).", "Our DFT code, r²SCAN single point with band energies (9 atoms, 144 k-points, bands at 4 k-points): 6 s on 4 vCPUs (Intel Xeon 6975P-C).", "Our DFT code, r²SCAN DFPT Γ-point phonons, permittivity and Born charges with their ground state (9 atoms, 144 k-points, further k-points of its own for the field's response): 74 s on 4 vCPUs (Intel Xeon 6975P-C).", "pydefect, finite-size charge corrections, 16 runs: 2 to 5 s each on 4 vCPUs, summing to 40 s.", "Its runs, timed or not, include those on the perfect crystal, and any on an element, but not those behind its hull of competing phases."]}}